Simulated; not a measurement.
{"formula": "MnSc2S4", "space_group": "Fd-3m", "property": "infrared spectrum", "method": {"name": "r²SCAN, from the harmonic vibrations at Γ and the Born charges, with those charges from Berry phases, and with the electronic permittivity in PBEsol+U (U = 3.9 eV on Mn)", "program": "dft", "known_error": "In our tests of r²SCAN on 200 measured infrared and Raman lines of 41 crystals, half of the frequencies were within 1.6% and nine in ten within 7%, soft ones worst, but no intensity was compared with a measurement; none of those tests was on a magnet."}, "notes": ["By symmetry, the optical modes are A1g + Eg + 3T2g, seen in Raman spectra alone; 4T1u, seen in infrared spectra alone; and 2A2u + 2Eu + T1g + 2T2u, seen in neither.", "The magnetic order has less symmetry than the atoms, and the modes are averaged over its domains, so any splitting that it causes is left out.", "The lines are at their harmonic, transverse frequencies. Stability away from Γ wasn't calculated. Intensities are areas, averaged over directions and for a mole of the formula as it's written. A relative one has the largest as 100, and is null where symmetry forbids the line. Only the main shares of the kinetic energy are given. A line with no motion named may still stretch bonds.", "The remaining notes are on the crystal's structure and ground state.", "r²SCAN can choose the wrong magnetic order, or give one to a crystal that really has none."], "caution": "Some of these results are doubtful; see the notes after them.", "structure": {"origin_choice": 2, "cell": {"a": 10.605}, "sites": [["Mn", "8a", 0.125, 0.125, 0.125], ["Sc", "16d", 0.5, 0.5, 0.5], ["S", "32e", 0.2566, 0.2566, 0.2566]], "relaxed_in": "r²SCAN", "starting_structure": "a measured one from the Crystallography Open Database"}, "values": {"infrared_active_lines": 4, "strongest_line_cm-1": 232, "its_intensity_km_per_mol": 3050, "total_intensity_km_per_mol": 4399, "highest_polar_longitudinal_frequency_cm-1": 389, "lines": [{"frequency_cm-1": 96, "symmetry": "T2u", "relative_intensity": null, "raman_active": false, "kinetic_energy": "Sc 60%, S 40%"}, {"frequency_cm-1": 118, "symmetry": "T1u", "relative_intensity": 0, "raman_active": false, "kinetic_energy": "Mn 43%, S 31%, Sc 25%"}, {"frequency_cm-1": 140, "symmetry": "T2g", "relative_intensity": null, "raman_active": true, "kinetic_energy": "Mn 83%, S 17%"}, {"frequency_cm-1": 150, "symmetry": "Eu", "relative_intensity": null, "raman_active": false, "kinetic_energy": "Sc 78%, S 22%"}, {"frequency_cm-1": 203, "symmetry": "T1g", "relative_intensity": null, "raman_active": false, "kinetic_energy": "S 100%"}, {"frequency_cm-1": 211, "symmetry": "Eg", "relative_intensity": null, "raman_active": true, "kinetic_energy": "S 100%"}, {"frequency_cm-1": 232, "symmetry": "T1u", "relative_intensity": 100, "raman_active": false, "kinetic_energy": "Sc 56%, S 43%", "motion": "stretches Sc–S"}, {"frequency_cm-1": 240, "symmetry": "T2u", "relative_intensity": null, "raman_active": false, "kinetic_energy": "S 60%, Sc 40%", "motion": "stretches Sc–S"}, {"frequency_cm-1": 258, "symmetry": "T1u", "relative_intensity": 6, "raman_active": false, "kinetic_energy": "Mn 36%, Sc 34%, S 31%", "motion": "stretches Mn–S"}, {"frequency_cm-1": 265, "symmetry": "T2g", "relative_intensity": null, "raman_active": true, "kinetic_energy": "S 94%"}, {"frequency_cm-1": 266, "symmetry": "Eu", "relative_intensity": null, "raman_active": false, "kinetic_energy": "S 78%, Sc 22%", "motion": "stretches Sc–S"}, {"frequency_cm-1": 285, "symmetry": "A2u", "relative_intensity": null, "raman_active": false, "kinetic_energy": "Sc 51%, S 49%"}, {"frequency_cm-1": 316, "symmetry": "T2g", "relative_intensity": null, "raman_active": true, "kinetic_energy": "S 89%", "motion": "stretches Mn–S and Sc–S"}, {"frequency_cm-1": 338, "symmetry": "T1u", "relative_intensity": 37, "raman_active": false, "kinetic_energy": "Sc 51%, S 48%", "motion": "stretches Sc–S"}, {"frequency_cm-1": 353, "symmetry": "A1g", "relative_intensity": null, "raman_active": true, "kinetic_energy": "S 100%", "motion": "stretches Mn–S and Sc–S"}, {"frequency_cm-1": 363, "symmetry": "A2u", "relative_intensity": null, "raman_active": false, "kinetic_energy": "S 51%, Sc 49%", "motion": "stretches Sc–S"}]}, "ground_state": {"method": "r²SCAN", "program": "dft", "energy_above_hull_meV_per_atom": 0, "magnetic_order": "antiferromagnetic"}, "notes_on_the_results": {"notes": ["HSE06 gave no electronic permittivity. The response to a field didn't converge with the k-points of our usual mesh, and no finer one was run. So PBEsol stood in for HSE06, with a U of 3.9 eV on Mn. In our tests PBEsol+U's value was 8 to 34% above HSE06's in seven magnets, and 81% in one with a narrow gap, so it doesn't compare well with another crystal's in HSE06.", "The Born charges, as means over directions and each element's atoms, are 2.37 for Mn, 3.72 for Sc and −2.45 for S. A flat surface's strongest phonon polariton, at which the permittivity is −1, lies at 381 cm⁻¹.", "The remaining notes are on the crystal's structure and ground state.", "Without a U, the gap in r²SCAN of a compound with moments on an open d shell can be several times too narrow."]}, "run_times": {"this_property": ["r²SCAN finite-difference Γ-point phonons with their ground state (28 atoms, 36 k-points, spin-polarised): 16 min on 16 vCPUs (AMD EPYC).", "r²SCAN single point with Berry-phase polarisation, 16 runs (28 atoms, 48 k-points, spin-polarised): 92 s to 4.0 min each on 16 vCPUs (AMD EPYC), summing to 46 min.", "HSE06 single point (28 atoms, 8 k-points, spin-polarised): 50 s on 16 vCPUs (AMD EPYC).", "HSE06 DFPT permittivity and Born charges with their ground state (28 atoms, 8 k-points, spin-polarised): 28 min on 32 vCPUs (AMD EPYC).", "PBEsol+U single point (28 atoms, 3×3×3 k-mesh, spin-polarised): 16 s on 4 vCPUs (AMD EPYC 9R45).", "PBEsol+U single point (28 atoms, 64 k-points, spin-polarised): 18 s on 16 vCPUs (AMD EPYC).", "PBEsol+U single point with band energies, 2 runs (28 atoms, 64 k-points, spin-polarised): 17 s (bands at 4 k-points) and 31 s (bands at 42 k-points) on 16 vCPUs (AMD EPYC).", "PBEsol+U DFPT permittivity and Born charges with their ground state (28 atoms, 8 k-points, spin-polarised): 94 s on 16 vCPUs (AMD EPYC).", "PBEsol+U DFPT permittivity and Born charges with their ground state (28 atoms, 36 k-points, 384-point k-mesh for the field's response in a reduced basis, spin-polarised): 6.4 min on 32 vCPUs (AMD EPYC).", "Together these used 36 vCPU-hours."]}}